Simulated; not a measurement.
{"subject": "Diffusion of one Al adatom on TiN(111), with a full layer of NH in the places of the next N", "series": ["Adatoms on TiN(111), with a full layer of NH in the places of the next N, in which the adatom changes"], "substrate": "The cell has Ti₄₈H₁₂N₄₈O₁₂ and one adatom, in 10.35 × 10.35 Å at 120°, and is 25.9 Å high. The slab was cut from the bulk crystal, with 7 atomic layers, of which 4 are Ti. The lowest 3 are held at the bulk's places. A held layer of O covers its back. Its lattice constants are r²SCAN+rVV10's. The full, ordered layer is an idealised ending. The clean slab was relaxed in each semilocal method, also from one random shake, which found nothing lower by over 0.02 eV.", "method": {"r²SCAN+rVV10": "Plane-wave PAW in the DFT code, with a cutoff of 570 eV (the middle of a smooth one), 3 × 3 k-points centred on Γ, Gaussian smearing of 0.15 eV extrapolated to zero, and a dipole correction. Sites and saddles were run without spin, unless a test of each found a lower magnetic state. Each site and saddle is converged to 0.03 eV/Å on DFT's own forces, and each saddle's DFT curvature along its path is negative or nearly zero, unless a doubt says otherwise. Forces had an SCF tolerance of 1e-6 eV an atom, which is looser than the default. Each energy had the default, and the program's search for lower electronic states.", "rev-vdW-DF2": "Converged in the same way in the same cell, with a cutoff of 510 eV. Its points began at r²SCAN+rVV10's, and it had no search of its own for other sites or paths.", "RPBE": "Converged in the same way in the same cell, with a cutoff of 510 eV. Its points began at r²SCAN+rVV10's, and it had no search of its own for other sites or paths.", "search": "The learned potential PET-MAD-S v1.6.0, corrected to this case's 12 r²SCAN+rVV10 points, proposed the structures. From 6 unlike places it found 2 sites and traced 1 path between sites. Exchange with the surface's atoms isn't covered. Every energy here is DFT's, but which sites a saddle joins, and the stability of each point in other directions, rest on that corrected potential.", "left_out": "The energies have no zero-point or thermal part, and no spin–orbit coupling. The cell is neutral, and the surface has no defects but those named."}, "known_errors": ["Against 87 measured barriers on flat faces, mostly of metals, r²SCAN+rVV10's median error is 26% (0.08 eV), more often too high than too low, which misses our mark of 20%. Between cases that share an adatom or a substrate and differ by over 0.1 eV, it has the right order in 169 of 186 pairs, with a mean error of 47% of the mean difference. The measurements have errors too, and those of different laboratories sometimes differ severalfold. Only 9 of them aren't on metals (Ge(001), Si(001), TiO2(110), graphene), and there the median error is 31% (0.09 eV), or 26% in PBEsol.", "Against 26 measured adsorption energies of metal atoms, nearly all on metals, r²SCAN+rVV10's median error is 26% (0.53 eV; always guessing the measured median gives 15%), and it binds too strongly in 21. That misses our mark of 10%.", "A harder search from other starts, begun on another potential, was made for 19 random cases of this sort (4 slower ones, on the less symmetric faces above all, had not ended, and may do worse). It changed 1 of 18 barriers by over 0.03 eV (+0.12 eV), and 3 more had a value in only one of the searches. Rearranged structures are only met by chance, and it met one over 0.1 eV below the usual search's lowest in 4 of those cases. In one its lowest site was 0.1 eV (3%) lower.", "Thicker or wider slabs of this sort weren't tried with an adatom."], "meanings": "An adsorption energy is from the clean slab and the free atom, and is negative where the atom binds. A barrier for hopping is the highest saddle on the lowest route that was found from the adatom's lowest site to a copy of it, less that site's energy. A structure counts as rearranged, and not as a site, if an atom of the slab has left its place, or if the adatom lies over 2 Å below where it would touch the slab from above (by covalent radii). Hydrogen isn't counted in that height, and at a site the hydrogens may have turned, and one may have left its atom, by up to 4.2 Å.", "doubts": ["Some of these results are doubtful; see the notes after them."], "energies_eV": {"barrier for hopping, in the easiest direction": {"r²SCAN+rVV10": 0.732, "rev-vdW-DF2": 0.684, "RPBE": 0.648}, "adsorption energy at the search's lowest site, which is only metastable": {"r²SCAN+rVV10": -3.515, "rev-vdW-DF2": -3.424, "RPBE": -2.83}, "adsorption energy in a structure with a surface bond to H opened": {"r²SCAN+rVV10": -4.754, "rev-vdW-DF2": -4.45, "RPBE": -3.953}}, "agreement_between_methods": ["The barrier for hopping spans 0.084 eV among these 3 methods, or 12% of their mean size.", "The adsorption energy spans 0.685 eV among these 3 methods, or 21% of their mean size.", "The adsorption energy in a structure with a surface bond to H opened spans 0.801 eV among these 3 methods, or 18% of their mean size.", "They agree on the sign of each energy that more than one of them gives."], "rates_per_second": {"about": "At 25, 100, 250 and 400 °C, for crossing one copy of that saddle from the site that its barrier counts from, by transition-state theory with no tunnelling or recrossing. Every method takes r²SCAN+rVV10's prefactors, which treat the adatom alone, on a held slab, as a quantum harmonic oscillator. The prefactors haven't been checked against measurements, and an error of 0.1 eV in a barrier changes a rate 49-fold at 25 °C and 5.6-fold at 400 °C.", "hopping, in the easiest direction": {"prefactor": "7.3e12, 7.2e12, 7.0e12, 7.0e12 (from vibrations of 5.8, 9.8 and 9.8 THz at the site, and 8.4 and 9.8 THz across the saddle)", "r²SCAN+rVV10": "3.1e0, 9.3e2, 6.2e5, 2.3e7", "rev-vdW-DF2": "2.0e1, 4.1e3, 1.8e6, 5.3e7", "RPBE": "8.2e1, 1.3e4, 4.0e6, 9.8e7", "fastest_over_slowest": "26, 14, 6.4, 4.3"}}, "routes_in_r²SCAN+rVV10": {"barrier for hopping, in the easiest direction": "Routes of this height span the whole plane. On the corrected potential one of them has 1 move, of 3.0 Å, and advances by (0.0, 3.0) Å."}, "sites_and_saddles_in_r²SCAN+rVV10": {"lowest site": {"nearest_neighbours_A": "3 N at 1.95, 2 H at 2.36, 1 H at 2.37, 3 Ti at 2.89", "height_over_the_clean_slab's_outermost_atom_A": 0.17, "most_displaced_atom_of_the_slab": "H, by 0.64 Å", "adatom's_Bader_charge_e": 1.45, "adatom's_Hirshfeld_moment_muB": 0.32, "cell's_moment_muB": 0.39, "change_in_the_work_function_eV": 0.7, "atoms_around_the_adatom_A": "Al 0.00 0.00 0.00; N 0.82 -1.42 -1.06; N -1.64 0.00 -1.06; N 0.82 1.42 -1.06; H 1.17 -2.03 -0.32; H -2.34 0.00 -0.32; H 1.17 2.03 -0.32; Ti -0.88 -1.53 -2.29; Ti -0.88 1.53 -2.29; Ti 1.77 0.00 -2.29; H -1.71 -2.96 -0.17; H 3.42 0.00 -0.17; H -1.71 2.96 -0.17; N 0.00 0.00 -3.47; N 3.46 0.00 -1.18; N -1.73 -3.00 -1.18; N -1.73 3.00 -1.18; Ti 1.73 -3.00 -2.30; Ti 1.73 3.00 -2.30; Ti -3.47 0.00 -2.30"}, "saddle of the hop": {"energy_over_the_lowest_site_eV": 0.732, "nearest_neighbours_A": "2 N at 2.00, 2 H at 2.33, 1 N at 2.36, 1 H at 2.40, 1 Ti at 2.59", "height_over_the_clean_slab's_outermost_atom_A": 0.38, "most_displaced_atom_of_the_slab": "H, by 0.71 Å", "adatom's_Bader_charge_e": 1.11, "adatom's_Hirshfeld_moment_muB": 0.0, "change_in_the_work_function_eV": 1.0, "adatom's_rough_share_of_the_motion_along_the_path": 0.58, "atoms_around_the_adatom_A": "Al 0.00 0.00 0.00; N -0.59 1.42 -1.27; N -0.59 -1.42 -1.27; H -0.61 2.17 -0.58; H -0.61 -2.17 -0.58; N 1.95 0.00 -1.33; H 2.37 0.00 -0.40; Ti 0.32 0.00 -2.57; H -3.14 0.00 -0.38; N -3.19 0.00 -1.39; H 1.99 2.97 -0.38; H 1.99 -2.97 -0.38; Ti -2.31 1.48 -2.46; Ti -2.31 -1.48 -2.46; N 2.01 2.99 -1.39; N 2.01 -2.99 -1.39; Ti 0.31 3.00 -2.51; Ti 0.31 -3.00 -2.50; N -1.43 0.00 -3.70; Ti 2.87 1.50 -2.47; Ti 2.87 -1.50 -2.47; N 1.15 1.49 -3.71; N 1.15 -1.49 -3.71"}, "other site 1": {"energy_over_the_lowest_site_eV": 0.715, "nearest_neighbours_A": "2 N at 2.04, 1 N at 2.07, 2 H at 2.36, 1 H at 2.37, 1 Ti at 2.53", "height_over_the_clean_slab's_outermost_atom_A": 0.31, "most_displaced_atom_of_the_slab": "H, by 0.63 Å", "adatom's_Bader_charge_e": 1.2, "adatom's_Hirshfeld_moment_muB": 0.0, "change_in_the_work_function_eV": 0.96, "atoms_around_the_adatom_A": "Al 0.00 0.00 0.00; N -0.81 1.43 -1.21; N -0.81 -1.43 -1.21; N 1.68 0.00 -1.21; H -1.05 2.06 -0.46; H -1.04 -2.07 -0.46; H 2.33 -0.01 -0.43; Ti 0.04 0.00 -2.53; H -3.37 0.00 -0.31; H 1.73 2.95 -0.31; H 1.73 -2.95 -0.31; N -3.43 0.00 -1.32; N 1.76 2.99 -1.32; N 1.76 -3.00 -1.32; Ti -2.57 1.48 -2.40; Ti -2.57 -1.49 -2.40; Ti 0.05 3.00 -2.42; Ti 0.05 -3.00 -2.42; Ti 2.61 1.51 -2.41; Ti 2.61 -1.51 -2.41; N -1.69 0.00 -3.64; N 0.89 1.49 -3.64; N 0.89 -1.49 -3.64"}, "structure with a surface bond to H opened": {"found": "Apart from the search, by a relaxation that began with the atom inside such a bond. Here one N–H bond has gone from 1.01 to 3.06 Å, with that H 1.59 Å from the adatom. Any other method relaxed this structure.", "nearest_neighbours_A": "1 H at 1.59, 1 N at 1.86, 2 N at 1.91, 2 H at 2.37, 2 Ti at 2.76, 1 Ti at 2.87", "height_over_the_clean_slab's_outermost_atom_A": 0.02, "most_displaced_atom_of_the_slab": "H, by 2.30 Å, with its neighbours 1 Al at 1.59 Å", "adatom's_Hirshfeld_moment_muB": 0.0, "atoms_around_the_adatom_A": "Al 0.00 0.00 0.00; H -0.02 -0.04 1.59; N 0.77 1.34 -1.03; N 0.76 -1.51 -0.89; N -1.69 -0.10 -0.89; H 1.08 -2.11 -0.13; H -2.37 -0.12 -0.13; Ti 1.71 -0.09 -2.16; Ti -0.93 1.44 -2.16; Ti -0.95 -1.65 -2.15; N -0.07 -0.13 -3.34; H -1.77 2.85 -0.03; H 3.36 -0.11 -0.03; H -1.78 -3.08 -0.01; N 3.41 -0.12 -1.04; N -1.80 2.89 -1.04; N -1.79 -3.11 -1.03; Ti 1.62 2.81 -2.01; Ti 1.67 -3.10 -2.15; Ti -3.52 -0.10 -2.15"}}, "clean_surface": {"work_function_eV": {"r²SCAN+rVV10": 2.51, "rev-vdW-DF2": 2.86, "RPBE": 2.53}, "top_layer's_d_band_centre_from_the_Fermi_level_eV": {"r²SCAN+rVV10": {"Ti": 1.07}}}, "free_atom": {"moment_muB": {"r²SCAN+rVV10": 1.0, "rev-vdW-DF2": 1.0, "RPBE": 1.0}}, "notes_on_the_results": {"doubts": ["The search's lowest site opens no bond of the surface's caps. A separate start, with the atom inside one of the surface's bonds to H, ended with one N–H bond open, 1.24 eV lower in r²SCAN+rVV10. So any barriers are those of a metastable adatom, and the barrier to that reaction wasn't calculated."]}, "run_times": ["r²SCAN+rVV10 relaxation of a clean slab (120 atoms): 717 s on 16 vCPUs (AMD EPYC).", "search for sites and paths on the learned potential PET-MAD-S v1.6.0 (121 atoms): 140 s on 8 vCPUs (Intel Xeon).", "r²SCAN+rVV10 single points that steer the search in the DFT code, 2 runs (121 atoms): 69 to 320 s each on 16 vCPUs (Intel Xeon).", "search for sites and paths on the learned potential PET-MAD-S v1.6.0, corrected to the DFT points so far, 2 runs (121 atoms): 283 to 601 s each on 8 vCPUs (AMD EPYC).", "r²SCAN+rVV10 points that settle a minimum, and its search for lower states, in the DFT code, 2 runs (121 atoms): 759 to 1,328 s each on 16 vCPUs (AMD EPYC).", "r²SCAN+rVV10 points that settle a saddle, and its search for lower states, in the DFT code (121 atoms): 792 s on 16 vCPUs (AMD EPYC).", "r²SCAN+rVV10 single point of a clean slab, with the search for lower states, in the DFT code (120 atoms): 526 s on 16 vCPUs (AMD EPYC).", "r²SCAN+rVV10 states of a free atom in the DFT code (1 atoms): 332 s on 8 vCPUs (AMD EPYC).", "r²SCAN+rVV10 points that settle a minimum, and its search for lower states, in the DFT code, 2 runs (121 atoms): 64 to 163 s each on one H100.", "rev-vdW-DF2 relaxation of a clean slab, 2 runs (120 atoms): 29 to 290 s each on 16 vCPUs (AMD EPYC).", "rev-vdW-DF2 points that settle a minimum, and its search for lower states, in the DFT code (121 atoms): 35 s on one H100.", "RPBE relaxation of a clean slab, 2 runs (120 atoms): 26 to 281 s each on 16 vCPUs (AMD EPYC).", "RPBE points that settle a minimum, and its search for lower states, in the DFT code (121 atoms): 40 s on one H100.", "r²SCAN+rVV10 single points for the adatom's vibrations in the DFT code, 2 runs (121 atoms): 360 to 857 s each on 16 vCPUs (AMD EPYC).", "rev-vdW-DF2 single point of a clean slab, with the search for lower states, in the DFT code (120 atoms): 359 s on 16 vCPUs (AMD EPYC).", "rev-vdW-DF2 states of a free atom in the DFT code (1 atoms): 164 s on 8 vCPUs (AMD EPYC).", "rev-vdW-DF2 points that settle a minimum, and its search for lower states, in the DFT code (121 atoms): 763 s on 16 vCPUs (AMD EPYC 9755).", "rev-vdW-DF2 points that settle a saddle, and its search for lower states, in the DFT code (121 atoms): 469 s on 16 vCPUs (Intel Xeon).", "RPBE single point of a clean slab, with the search for lower states, in the DFT code (120 atoms): 257 s on 16 vCPUs (AMD EPYC).", "RPBE states of a free atom in the DFT code (1 atoms): 42 s on 8 vCPUs (AMD EPYC).", "RPBE points that settle a minimum, and its search for lower states, in the DFT code (121 atoms): 675 s on 16 vCPUs (Intel Xeon).", "RPBE points that settle a saddle, and its search for lower states, in the DFT code (121 atoms): 489 s on 16 vCPUs (Intel Xeon)."]}